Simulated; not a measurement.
{"formula": "Ba2SeCl2", "space_group": "P-3m1", "property": "band gap", "method": {"name": "HSE06, without phonons or spin–orbit coupling, but for the values that name the coupling", "program": "dft", "known_error": "In our tests on crystals other than halides to which it gave 4 to 6 eV, HSE06 missed 14 measured band gaps by 0.4 eV on average, nearly always too narrow, and 28 edges of absorption by as much, either way."}, "notes": ["The change that spin–orbit coupling makes to the gap is from HSE06 made self-consistent with it."], "structure": {"cell": {"a": 4.918, "c": 8.041}, "sites": [["Ba", "2d", "1/3", "2/3", 0.2254], ["Se", "1a", 0, 0, 0], ["Cl", "2d", "1/3", "2/3", 0.6278]], "relaxed_in": "r²SCAN+rVV10", "starting_structure": "a calculated one, made by putting other elements into a structure from the Materials Project or the Crystallography Open Database and relaxing it with the learned potential PET-OMat"}, "values": {"band_gap_eV": 4.28, "gap_type": "indirect", "valence_top_at": "Γ", "conduction_bottom_at": "M", "least_direct_gap_eV": 4.35, "least_direct_gap_at": "M", "band_gap_with_spin_orbit_eV": 4.16, "least_direct_gap_with_spin_orbit_eV": 4.28}, "ground_state": {"method": "r²SCAN+rVV10", "program": "dft", "energy_above_hull_meV_per_atom": 36, "band_gap_eV": 3.68, "magnetic_order": "none"}, "run_times": {"this_property": ["HSE06 single point with band energies (5 atoms, 36 k-points, bands at 4 k-points): 13 s on 16 vCPUs (Intel Xeon).", "r²SCAN+SOC single point with band energies (5 atoms, 48 k-points, with a search for the band edges over many further k-points): 4 s on 16 vCPUs (Intel Xeon).", "HSE06+SOC single point (5 atoms, 36 k-points): 22 s on 16 vCPUs (Intel Xeon).", "r²SCAN single point, 2 runs (5 atoms): 6 s (75 k-points) and 10 s (288 k-points) on 4 vCPUs (Intel Xeon).", "r²SCAN single point with band energies, 3 runs (5 atoms, 75 k-points): from 6 s (bands at 68 k-points) to 9 s (bands at 41 k-points) on 4 vCPUs (Intel Xeon), summing to 21 s.", "Together these used 13 vCPU-minutes."]}}